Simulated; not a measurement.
{"formula": "TbRhIn", "space_group": "P-62m", "property": "plasma frequency and Fermi velocity", "method": {"name": "r²SCAN", "program": "Our DFT code and BoltzTraP2 26.3.1", "known_error": "In our tests on 28 metals, its plasma frequencies missed the measured ones by 13% in the median and were mostly too high, most of all in the magnets Fe and FeSn, at 1.7 and 2.6 times the measured."}, "notes": ["BoltzTraP2 interpolated the bands from 612 irreducible k-points. The sums over the Fermi surface are at 300 K, without spin–orbit coupling. The plasma frequency is Drude's, unscreened. All electrons are taken to have one mean free path λ, which isn't calculated. Correlations that make electrons heavier are left out.", "The remaining notes are on the crystal's structure and ground state.", "A real form can lie above another if it is made at high pressure or temperature. DFT can also misrank two forms, as r²SCAN puts rutile above anatase, and hcp Co above bcc.", "Tb is calculated as trivalent, with its 4f electrons held in the core, so their moment and levels are left out. Its PAW file is pslibrary's, regenerated with an added f projector that was set by agreement with VASP."], "caution": "The crystal's structure or ground state is in some doubt; see the notes after the results.", "structure": {"cell": {"a": 7.483, "c": 3.921}, "sites": [["Tb", "3f", 0.4074, 0, 0], ["Rh", "1a", 0, 0, 0], ["Rh", "2d", "1/3", "2/3", 0.5], ["In", "3g", 0.7447, 0, 0.5]], "relaxed_in": "r²SCAN", "starting_structure": "a measured one from the Crystallography Open Database"}, "values": {"plasma_frequency_eV": 3.41, "rms_fermi_velocity_1e5_m_per_s": 4.02, "resistivity_times_mean_free_path_1e-16_ohm_m2": 18.3, "lowest_plasma_frequency_eV": 2.9, "highest_plasma_frequency_eV": 4.26, "resistivity_times_mean_free_path_along_best_axis_1e-16_ohm_m2": 11.7, "resistivity_times_mean_free_path_along_worst_axis_1e-16_ohm_m2": 25.5}, "ground_state": {"method": "r²SCAN", "program": "our DFT code", "energy_above_hull_meV_per_atom": 6, "magnetic_order_without_4f_moments": "none"}, "notes_on_the_results": {"notes": ["The plasma frequency is 2.90 eV in the ab plane and 4.26 along c, with a root mean square of 3.41. On their own k-mesh, these sums have 0.58 states per eV and atom at the Fermi level.", "The resistivity times λ is 25.5 × 10⁻¹⁶ Ω m² in the ab plane and 11.7 along c, with a harmonic mean of 18.3.", "The remaining notes are on the crystal's structure and ground state.", "The crystal lies 6 meV per atom above another structure of this formula, one built by analogy with a form of LuRhIn, in space group Pnma."]}, "run_times": {"this_property": ["Our DFT code, r²SCAN single point with band energies, 2 runs (9 atoms, 270 k-points): 36 s (bands at 56 k-points) and 47 s (bands at 108 k-points) on 4 vCPUs (AMD EPYC).", "Our DFT code, r²SCAN single point with band energies, 5 runs (9 atoms, 270 k-points): from 20 s (bands at 240 k-points) to 35 s (bands at 612 k-points) on 16 vCPUs (AMD EPYC), summing to 2.1 min.", "BoltzTraP2, band interpolation and Boltzmann transport, 4 runs (9 atoms, 6 bands): from 5 s (56 irreducible k-points) to 8 s (612 irreducible k-points) on 4 vCPUs (AMD EPYC), summing to 24 s.", "Together these used 42 vCPU-minutes."]}}